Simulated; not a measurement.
{"formula": "Hf2FeAu", "space_group": "P4/mmm", "property": "magnetocrystalline anisotropy and orbital moments", "method": {"name": "r²SCAN with spin–orbit coupling, in the projected form, by second variation, summed by tetrahedra", "program": "dft", "known_error": "On 20 ferromagnetic metals in our tests, given their measured structures and orders, it had the measured easy direction for 16 and the anisotropy constant within a factor of two for 10, but another order can reverse its sign. r²SCAN has no unique form for spins that can tilt. On 60 random magnets with small cells, in the DFT code but with smearing, older PAW data and coarser k-meshes, the spin–orbit part in its multicollinear form, which we trust less, differed from the projected form's by a median of 21%, and had the other sign for 6. In the projected form, second variation came within 10% of self-consistent runs for 56 of the 58 of those that had both."}, "notes": ["With so heavy an element, second variation can be a third off a self-consistent result.", "The anisotropy is for 0 K, and includes the dipolar energy. We haven't tested the orbital moments against measurements.", "The remaining notes are on the crystal's structure and ground state.", "r²SCAN puts the magnetic metals Cr, Fe and Co too low in energy beside many of their compounds, so one that has been made can seem unstable, most of all where that element is among its competing phases.", "r²SCAN can give a metal moments that are too large, or that the real one lacks, and can choose the wrong order."], "structure": {"cell": {"a": 3.234, "c": 6.78}, "sites": [["Hf", "2g", 0, 0, 0.2258], ["Fe", "1c", 0.5, 0.5, 0], ["Au", "1d", 0.5, 0.5, 0.5]], "relaxed_in": "r²SCAN", "starting_structure": "a calculated one from the Alexandria database"}, "values": {"anisotropy_constant_MJ_per_m3": 0.47, "anisotropy_energy_meV_per_magnetic_atom": 0.21, "easy_axis": "c", "direction_is_clear_of_the_k_point_error": true, "orbital_moments_μB": {"spins along c": {"Hf": -0.032, "Fe": 0.056}, "spins along a": {"Hf": -0.033, "Fe": 0.052}}}, "ground_state": {"method": "r²SCAN", "program": "dft", "energy_above_hull_meV_per_atom": 75, "magnetic_order": "antiferromagnetic"}, "notes_on_the_results": {"notes": ["In the calculated order, spins are parallel out to 6.47 Å, and opposed in all of the Fe–Fe pairs at 6.78 Å and in none at 7.23 Å. The real crystal's pattern can be another.", "Spin–orbit coupling is added to the collinear state by second variation. In r²SCAN the spin moments within atomic spheres are Hf ±0.27, Fe ±1.87 μB.", "The easy axis is c. Spins at right angles to it, along a, cost 0.207 meV per magnetic atom more, so K = 0.47 MJ/m³, to within about 0.08 from the k-points and how they are summed.", "In meV per magnetic atom, the energy along a less that along c is made of +0.222 from spin–orbit coupling in second variation with smearing, −0.001 from removing the smearing and −0.015 from the dipolar fields between the atoms (without a sample's shape). Half the change in each element's spin–orbit energy is Hf +0.456, Fe −0.118, Au −0.176. That splits what two elements cause together equally between them, and would add up to the first part if second order were exact.", "Orbital moments are means over a site's atoms, projected on orthogonalised (Löwdin) atomic orbitals, in second variation, and positive where parallel to the atom's spin.", "The dipolar part is summed over the spin density of the run without spin–orbit coupling. It leaves out each atom's field on itself, taking an atom to be all the points that lie nearest to it.", "In its projected form, r²SCAN sees the spin density only along the direction that is being tested, so a tilt of the spins away from that direction has no exchange field.", "The finest k-mesh has 7,776 points. The directions' energies are summed on it by tetrahedra, which have no smearing but converge more slowly with the k-mesh. The density, the spin and orbital moments and the elements' shares have a Gaussian smearing of 0.1 eV. The PAW data and the cutoff, of 561 eV, are the defaults of the DFT code."]}, "run_times": {"this_property": ["r²SCAN single point (8 atoms, 288 k-points, spin-polarised): 57 s on 4 vCPUs (Intel Xeon).", "NumPy and SciPy, dipolar sum over the spin density: 8 s on 4 vCPUs (Intel Xeon).", "r²SCAN single point with force-theorem magnetic anisotropy, continued from the converged state, 2 runs (8 atoms, 288 k-points, spin-polarised): 6.2 min (2,304-point k-mesh for the non-self-consistent bands) and 18 min (7,776-point k-mesh for the non-self-consistent bands) on 4 vCPUs (Intel Xeon).", "Together these used 1.7 vCPU-hours."]}}